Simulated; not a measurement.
{"series": "A free film of a compound in the phase polar orthorhombic (Pca2₁) with (100) faces, 6 layers of cations thick, in a 1×2 cell, at its crystal's own lattice, bare, doped with 1 × (1 Be for the host's cation and 1 O vacancy) in the cell", "what_changes": "the compound", "about": "These values are gathered from the members' own records, and the series may have further members that aren't given here. A pair of members is compared in the methods that have both. The methods disagree on it if two put it in opposite orders, each by more than any stated margin, and it's otherwise too close to tell if one is within that margin. Signs are counted likewise. A percentage is null where the mean size is within the margin. Agreement between methods doesn't show that they're right.", "quantities": [{"quantity": "the segregation energy from the middle to the top layer, in eV for each atom of the first-named dopant", "methods_and_checks": ["Single points, in VASP unless another code is named, on r²SCAN+rVV10 structures that the learned potential PET-MAD searched, at 0 K with static nuclei. One-shot HSE06 is HSE06's energy and levels on r²SCAN+rVV10's orbitals, without self-consistency. Each member is in the lowest form that was found to keep its phase and its dopants' depth, and their sites in those needn't be alike. r²SCAN+rVV10's segregation energies, against 4 estimated from annealed surfaces (Y in ZrO2 and Al2O3, Ca in MgO and Mg in Al2O3): 143% off on average (our mark is 50%), and 3 are too large in size; 4 of 4 have the right sign. This missed our marks. Their trends across dopants, and the solution energies, are unchecked. A search with twice the effort, from another seed, found a lower form, by over 0.05 eV a cell, in 3 of 35 of the dopants' depths that keep their phase. The largest gain was 1.05 eV a cell, or 70% of their mean solution energy."], "members": [{"member": "HfO2", "note": "Its record lists doubts. With the dopants in the middle, the bonds of a face's layer change by 0.38 Å, though the film passes our mark, so the values that count from it include that rearrangement.", "r²SCAN+rVV10": -2.024, "r²SCAN": -1.856, "PBEsol": -1.76, "LDA": -1.897, "one-shot HSE06": -1.758}, {"member": "ZrO2", "note": "Its record lists doubts. With the dopants in the middle, the bonds of a face's layer change by 0.31 Å, though the film passes our mark, so the values that count from it include that rearrangement.", "r²SCAN+rVV10": -1.986, "r²SCAN": -1.834, "PBEsol": -1.868, "LDA": -2.03, "one-shot HSE06": -1.778}, {"member": "Hf0.5Zr0.5O2", "note": "Its record lists doubts. With the dopants in the second layer, a lower form only narrowly fails our mark for keeping the phase, so no value here counts from there. With the dopants in the middle, the bonds of a face's layer change by 0.33 Å, though the film passes our mark, so the values that count from it include that rearrangement.", "r²SCAN+rVV10": -2.28, "r²SCAN": -2.111, "PBEsol": -2.106, "LDA": -2.253, "one-shot HSE06": -1.997}], "agreement": {"margin": 0.03, "all methods": {"on_each_member's_sign": {"agree": 3, "disagree": 0}, "on_each_pair's_order": {"agree": 2, "disagree": 1}}, "r²SCAN against r²SCAN+rVV10": {"on_each_member's_sign": {"agree": 3, "disagree": 0}, "on_each_pair's_order": {"agree": 2, "disagree": 0, "too_close_to_tell": 1}, "mean_difference": 0.163, "mean_absolute_difference_as_percent_of_the_mean_size": 7.8, "mean_absolute_difference_in_changes_between_members_as_percent_of_their_mean_size": 5.8}, "PBEsol against r²SCAN+rVV10": {"on_each_member's_sign": {"agree": 3, "disagree": 0}, "on_each_pair's_order": {"agree": 2, "disagree": 1}, "mean_difference": 0.185, "mean_absolute_difference_as_percent_of_the_mean_size": 8.8, "mean_absolute_difference_in_changes_between_members_as_percent_of_their_mean_size": 49.7}, "LDA against r²SCAN+rVV10": {"on_each_member's_sign": {"agree": 3, "disagree": 0}, "on_each_pair's_order": {"agree": 2, "disagree": 1}, "mean_difference": 0.0367, "mean_absolute_difference_as_percent_of_the_mean_size": 3.1, "mean_absolute_difference_in_changes_between_members_as_percent_of_their_mean_size": 58.2}, "one-shot HSE06 against r²SCAN+rVV10": {"on_each_member's_sign": {"agree": 3, "disagree": 0}, "on_each_pair's_order": {"agree": 2, "disagree": 0, "too_close_to_tell": 1}, "mean_difference": 0.252, "mean_absolute_difference_as_percent_of_the_mean_size": 12.0, "mean_absolute_difference_in_changes_between_members_as_percent_of_their_mean_size": 25.5}}}, {"quantity": "the segregation energy from the middle to the second layer, in eV for each atom of the first-named dopant", "methods_and_checks": ["Single points, in VASP unless another code is named, on r²SCAN+rVV10 structures that the learned potential PET-MAD searched, at 0 K with static nuclei. One-shot HSE06 is HSE06's energy and levels on r²SCAN+rVV10's orbitals, without self-consistency. Each member is in the lowest form that was found to keep its phase and its dopants' depth, and their sites in those needn't be alike. r²SCAN+rVV10's segregation energies, against 4 estimated from annealed surfaces (Y in ZrO2 and Al2O3, Ca in MgO and Mg in Al2O3): 143% off on average (our mark is 50%), and 3 are too large in size; 4 of 4 have the right sign. This missed our marks. Their trends across dopants, and the solution energies, are unchecked. A search with twice the effort, from another seed, found a lower form, by over 0.05 eV a cell, in 3 of 35 of the dopants' depths that keep their phase. The largest gain was 1.05 eV a cell, or 70% of their mean solution energy."], "members": [{"member": "HfO2", "note": "Its record lists doubts. With the dopants in the middle, the bonds of a face's layer change by 0.38 Å, though the film passes our mark, so the values that count from it include that rearrangement.", "r²SCAN+rVV10": -0.699, "r²SCAN": -0.679, "PBEsol": -0.731, "LDA": -0.793, "one-shot HSE06": -0.788}, {"member": "ZrO2", "note": "Its record lists doubts. With the dopants in the middle, the bonds of a face's layer change by 0.31 Å, though the film passes our mark, so the values that count from it include that rearrangement.", "r²SCAN+rVV10": -0.722, "r²SCAN": -0.675, "PBEsol": -0.865, "LDA": -0.917, "one-shot HSE06": -0.778}, {"member": "Hf0.5Zr0.5O2", "note": "Its record lists doubts. With the dopants in the second layer, a lower form only narrowly fails our mark for keeping the phase, so no value here counts from there. With the dopants in the middle, the bonds of a face's layer change by 0.33 Å, though the film passes our mark, so the values that count from it include that rearrangement."}], "agreement": {"margin": 0.03, "all methods": {"on_each_member's_sign": {"agree": 2, "disagree": 0}, "on_each_pair's_order": {"agree": 0, "disagree": 0, "too_close_to_tell": 1}}, "r²SCAN against r²SCAN+rVV10": {"on_each_member's_sign": {"agree": 2, "disagree": 0}, "on_each_pair's_order": {"agree": 0, "disagree": 0, "too_close_to_tell": 1}, "mean_difference": 0.0335, "mean_absolute_difference_as_percent_of_the_mean_size": 4.7, "mean_absolute_difference_in_changes_between_members_as_percent_of_their_mean_size": null}, "PBEsol against r²SCAN+rVV10": {"on_each_member's_sign": {"agree": 2, "disagree": 0}, "on_each_pair's_order": {"agree": 0, "disagree": 0, "too_close_to_tell": 1}, "mean_difference": -0.0875, "mean_absolute_difference_as_percent_of_the_mean_size": 12.3, "mean_absolute_difference_in_changes_between_members_as_percent_of_their_mean_size": null}, "LDA against r²SCAN+rVV10": {"on_each_member's_sign": {"agree": 2, "disagree": 0}, "on_each_pair's_order": {"agree": 0, "disagree": 0, "too_close_to_tell": 1}, "mean_difference": -0.145, "mean_absolute_difference_as_percent_of_the_mean_size": 20.3, "mean_absolute_difference_in_changes_between_members_as_percent_of_their_mean_size": null}, "one-shot HSE06 against r²SCAN+rVV10": {"on_each_member's_sign": {"agree": 2, "disagree": 0}, "on_each_pair's_order": {"agree": 0, "disagree": 0, "too_close_to_tell": 1}, "mean_difference": -0.0725, "mean_absolute_difference_as_percent_of_the_mean_size": 10.2, "mean_absolute_difference_in_changes_between_members_as_percent_of_their_mean_size": null}}}, {"quantity": "the segregation energy from the second to the top layer, in eV for each atom of the first-named dopant", "methods_and_checks": ["Single points, in VASP unless another code is named, on r²SCAN+rVV10 structures that the learned potential PET-MAD searched, at 0 K with static nuclei. One-shot HSE06 is HSE06's energy and levels on r²SCAN+rVV10's orbitals, without self-consistency. Each member is in the lowest form that was found to keep its phase and its dopants' depth, and their sites in those needn't be alike. r²SCAN+rVV10's segregation energies, against 4 estimated from annealed surfaces (Y in ZrO2 and Al2O3, Ca in MgO and Mg in Al2O3): 143% off on average (our mark is 50%), and 3 are too large in size; 4 of 4 have the right sign. This missed our marks. Their trends across dopants, and the solution energies, are unchecked. A search with twice the effort, from another seed, found a lower form, by over 0.05 eV a cell, in 3 of 35 of the dopants' depths that keep their phase. The largest gain was 1.05 eV a cell, or 70% of their mean solution energy."], "members": [{"member": "HfO2", "note": "Its record lists doubts. With the dopants in the middle, the bonds of a face's layer change by 0.38 Å, though the film passes our mark, so the values that count from it include that rearrangement.", "r²SCAN+rVV10": -1.325, "r²SCAN": -1.176, "PBEsol": -1.03, "LDA": -1.104, "one-shot HSE06": -0.97}, {"member": "ZrO2", "note": "Its record lists doubts. With the dopants in the middle, the bonds of a face's layer change by 0.31 Å, though the film passes our mark, so the values that count from it include that rearrangement.", "r²SCAN+rVV10": -1.265, "r²SCAN": -1.159, "PBEsol": -1.003, "LDA": -1.114, "one-shot HSE06": -1.0}, {"member": "Hf0.5Zr0.5O2", "note": "Its record lists doubts. With the dopants in the second layer, a lower form only narrowly fails our mark for keeping the phase, so no value here counts from there. With the dopants in the middle, the bonds of a face's layer change by 0.33 Å, though the film passes our mark, so the values that count from it include that rearrangement."}], "agreement": {"margin": 0.03, "all methods": {"on_each_member's_sign": {"agree": 2, "disagree": 0}, "on_each_pair's_order": {"agree": 0, "disagree": 0, "too_close_to_tell": 1}}, "r²SCAN against r²SCAN+rVV10": {"on_each_member's_sign": {"agree": 2, "disagree": 0}, "on_each_pair's_order": {"agree": 0, "disagree": 0, "too_close_to_tell": 1}, "mean_difference": 0.127, "mean_absolute_difference_as_percent_of_the_mean_size": 9.8, "mean_absolute_difference_in_changes_between_members_as_percent_of_their_mean_size": 71.7}, "PBEsol against r²SCAN+rVV10": {"on_each_member's_sign": {"agree": 2, "disagree": 0}, "on_each_pair's_order": {"agree": 0, "disagree": 0, "too_close_to_tell": 1}, "mean_difference": 0.278, "mean_absolute_difference_as_percent_of_the_mean_size": 21.5, "mean_absolute_difference_in_changes_between_members_as_percent_of_their_mean_size": 55.0}, "LDA against r²SCAN+rVV10": {"on_each_member's_sign": {"agree": 2, "disagree": 0}, "on_each_pair's_order": {"agree": 0, "disagree": 0, "too_close_to_tell": 1}, "mean_difference": 0.186, "mean_absolute_difference_as_percent_of_the_mean_size": 14.4, "mean_absolute_difference_in_changes_between_members_as_percent_of_their_mean_size": 116.7}, "one-shot HSE06 against r²SCAN+rVV10": {"on_each_member's_sign": {"agree": 2, "disagree": 0}, "on_each_pair's_order": {"agree": 0, "disagree": 0, "too_close_to_tell": 1}, "mean_difference": 0.31, "mean_absolute_difference_as_percent_of_the_mean_size": 23.9, "mean_absolute_difference_in_changes_between_members_as_percent_of_their_mean_size": 150.0}}}, {"quantity": "the solution energy in the middle, against the dopants' and the host's own compounds, in eV for each atom of the first-named dopant", "methods_and_checks": ["Single points, in VASP unless another code is named, on r²SCAN+rVV10 structures that the learned potential PET-MAD searched, at 0 K with static nuclei. One-shot HSE06 is HSE06's energy and levels on r²SCAN+rVV10's orbitals, without self-consistency. Each member is in the lowest form that was found to keep its phase and its dopants' depth, and their sites in those needn't be alike. r²SCAN+rVV10's segregation energies, against 4 estimated from annealed surfaces (Y in ZrO2 and Al2O3, Ca in MgO and Mg in Al2O3): 143% off on average (our mark is 50%), and 3 are too large in size; 4 of 4 have the right sign. This missed our marks. Their trends across dopants, and the solution energies, are unchecked. A search with twice the effort, from another seed, found a lower form, by over 0.05 eV a cell, in 3 of 35 of the dopants' depths that keep their phase. The largest gain was 1.05 eV a cell, or 70% of their mean solution energy."], "members": [{"member": "HfO2", "note": "Its record lists doubts. With the dopants in the middle, the bonds of a face's layer change by 0.38 Å, though the film passes our mark, so the values that count from it include that rearrangement.", "r²SCAN+rVV10": 2.307, "r²SCAN": 2.124, "PBEsol": 1.961, "LDA": 2.109, "one-shot HSE06": 2.01}, {"member": "ZrO2", "note": "Its record lists doubts. With the dopants in the middle, the bonds of a face's layer change by 0.31 Å, though the film passes our mark, so the values that count from it include that rearrangement.", "r²SCAN+rVV10": 2.368, "r²SCAN": 2.202, "PBEsol": 2.118, "LDA": 2.29, "one-shot HSE06": 2.11}, {"member": "Hf0.5Zr0.5O2", "note": "Its record lists doubts. With the dopants in the second layer, a lower form only narrowly fails our mark for keeping the phase, so no value here counts from there. With the dopants in the middle, the bonds of a face's layer change by 0.33 Å, though the film passes our mark, so the values that count from it include that rearrangement.", "r²SCAN+rVV10": 2.513, "r²SCAN": 2.337, "PBEsol": 2.249, "LDA": 2.423, "one-shot HSE06": 2.221}], "agreement": {"margin": 0.03, "all methods": {"on_each_member's_sign": {"agree": 3, "disagree": 0}, "on_each_pair's_order": {"agree": 3, "disagree": 0}}, "r²SCAN against r²SCAN+rVV10": {"on_each_member's_sign": {"agree": 3, "disagree": 0}, "on_each_pair's_order": {"agree": 3, "disagree": 0}, "mean_difference": -0.175, "mean_absolute_difference_as_percent_of_the_mean_size": 7.3, "mean_absolute_difference_in_changes_between_members_as_percent_of_their_mean_size": 8.3}, "PBEsol against r²SCAN+rVV10": {"on_each_member's_sign": {"agree": 3, "disagree": 0}, "on_each_pair's_order": {"agree": 3, "disagree": 0}, "mean_difference": -0.287, "mean_absolute_difference_as_percent_of_the_mean_size": 12.0, "mean_absolute_difference_in_changes_between_members_as_percent_of_their_mean_size": 46.6}, "LDA against r²SCAN+rVV10": {"on_each_member's_sign": {"agree": 3, "disagree": 0}, "on_each_pair's_order": {"agree": 3, "disagree": 0}, "mean_difference": -0.122, "mean_absolute_difference_as_percent_of_the_mean_size": 5.1, "mean_absolute_difference_in_changes_between_members_as_percent_of_their_mean_size": 58.3}, "one-shot HSE06 against r²SCAN+rVV10": {"on_each_member's_sign": {"agree": 3, "disagree": 0}, "on_each_pair's_order": {"agree": 3, "disagree": 0}, "mean_difference": -0.282, "mean_absolute_difference_as_percent_of_the_mean_size": 11.8, "mean_absolute_difference_in_changes_between_members_as_percent_of_their_mean_size": 18.9}}}, {"quantity": "the solution energy in the top layer, against the dopants' and the host's own compounds, in eV for each atom of the first-named dopant", "methods_and_checks": ["Single points, in VASP unless another code is named, on r²SCAN+rVV10 structures that the learned potential PET-MAD searched, at 0 K with static nuclei. One-shot HSE06 is HSE06's energy and levels on r²SCAN+rVV10's orbitals, without self-consistency. Each member is in the lowest form that was found to keep its phase and its dopants' depth, and their sites in those needn't be alike. r²SCAN+rVV10's segregation energies, against 4 estimated from annealed surfaces (Y in ZrO2 and Al2O3, Ca in MgO and Mg in Al2O3): 143% off on average (our mark is 50%), and 3 are too large in size; 4 of 4 have the right sign. This missed our marks. Their trends across dopants, and the solution energies, are unchecked. A search with twice the effort, from another seed, found a lower form, by over 0.05 eV a cell, in 3 of 35 of the dopants' depths that keep their phase. The largest gain was 1.05 eV a cell, or 70% of their mean solution energy."], "members": [{"member": "HfO2", "note": "Its record lists doubts. With the dopants in the middle, the bonds of a face's layer change by 0.38 Å, though the film passes our mark, so the values that count from it include that rearrangement.", "r²SCAN+rVV10": 0.283, "r²SCAN": 0.268, "PBEsol": 0.2, "LDA": 0.212, "one-shot HSE06": 0.251}, {"member": "ZrO2", "note": "Its record lists doubts. With the dopants in the middle, the bonds of a face's layer change by 0.31 Å, though the film passes our mark, so the values that count from it include that rearrangement.", "r²SCAN+rVV10": 0.381, "r²SCAN": 0.368, "PBEsol": 0.25, "LDA": 0.26, "one-shot HSE06": 0.331}, {"member": "Hf0.5Zr0.5O2", "note": "Its record lists doubts. With the dopants in the second layer, a lower form only narrowly fails our mark for keeping the phase, so no value here counts from there. With the dopants in the middle, the bonds of a face's layer change by 0.33 Å, though the film passes our mark, so the values that count from it include that rearrangement.", "r²SCAN+rVV10": 0.233, "r²SCAN": 0.226, "PBEsol": 0.143, "LDA": 0.17, "one-shot HSE06": 0.224}], "agreement": {"margin": 0.03, "all methods": {"on_each_member's_sign": {"agree": 3, "disagree": 0}, "on_each_pair's_order": {"agree": 2, "disagree": 0, "too_close_to_tell": 1}}, "r²SCAN against r²SCAN+rVV10": {"on_each_member's_sign": {"agree": 3, "disagree": 0}, "on_each_pair's_order": {"agree": 3, "disagree": 0}, "mean_difference": -0.0117, "mean_absolute_difference_as_percent_of_the_mean_size": 3.9, "mean_absolute_difference_in_changes_between_members_as_percent_of_their_mean_size": 5.4}, "PBEsol against r²SCAN+rVV10": {"on_each_member's_sign": {"agree": 3, "disagree": 0}, "on_each_pair's_order": {"agree": 3, "disagree": 0}, "mean_difference": -0.101, "mean_absolute_difference_as_percent_of_the_mean_size": 33.9, "mean_absolute_difference_in_changes_between_members_as_percent_of_their_mean_size": 32.4}, "LDA against r²SCAN+rVV10": {"on_each_member's_sign": {"agree": 3, "disagree": 0}, "on_each_pair's_order": {"agree": 3, "disagree": 0}, "mean_difference": -0.085, "mean_absolute_difference_as_percent_of_the_mean_size": 28.4, "mean_absolute_difference_in_changes_between_members_as_percent_of_their_mean_size": 39.2}, "one-shot HSE06 against r²SCAN+rVV10": {"on_each_member's_sign": {"agree": 3, "disagree": 0}, "on_each_pair's_order": {"agree": 2, "disagree": 0, "too_close_to_tell": 1}, "mean_difference": -0.0303, "mean_absolute_difference_as_percent_of_the_mean_size": 10.1, "mean_absolute_difference_in_changes_between_members_as_percent_of_their_mean_size": 27.7}}}, {"quantity": "the change in the top's vacuum level over the bottom's, with the dopants in the top layer, in eV", "methods_and_checks": ["Single points, in VASP unless another code is named, on r²SCAN+rVV10 structures that the learned potential PET-MAD searched, at 0 K with static nuclei. One-shot HSE06 is HSE06's energy and levels on r²SCAN+rVV10's orbitals, without self-consistency. Each member is in the lowest form that was found to keep its phase and its dopants' depth, and their sites in those needn't be alike. It hasn't been checked against measurements. A search with twice the effort, from another seed, found a lower form, by over 0.05 eV a cell, in 3 of 35 of the dopants' depths that keep their phase. The largest gain was 1.05 eV a cell, or 70% of their mean solution energy. A doped film often has several nearly tied forms, and which is lowest can change the vacuum's step by 1 eV, or as much as its whole size."], "members": [{"member": "HfO2", "note": "Its record lists doubts. With the dopants in the middle, the bonds of a face's layer change by 0.38 Å, though the film passes our mark, so the values that count from it include that rearrangement.", "r²SCAN+rVV10": 0.04, "r²SCAN": 0.05, "PBEsol": 0.03, "LDA": 0.03}, {"member": "ZrO2", "note": "Its record lists doubts. With the dopants in the middle, the bonds of a face's layer change by 0.31 Å, though the film passes our mark, so the values that count from it include that rearrangement.", "r²SCAN+rVV10": 0.08, "r²SCAN": 0.08, "PBEsol": 0.06, "LDA": 0.06}, {"member": "Hf0.5Zr0.5O2", "note": "Its record lists doubts. With the dopants in the second layer, a lower form only narrowly fails our mark for keeping the phase, so no value here counts from there. With the dopants in the middle, the bonds of a face's layer change by 0.33 Å, though the film passes our mark, so the values that count from it include that rearrangement.", "r²SCAN+rVV10": -0.02, "r²SCAN": -0.01, "PBEsol": -0.03, "LDA": -0.03}], "agreement": {"margin": 0.05, "all methods": {"on_each_member's_sign": {"agree": 1, "disagree": 0, "too_close_to_tell": 2}, "on_each_pair's_order": {"agree": 2, "disagree": 0, "too_close_to_tell": 1}}, "r²SCAN against r²SCAN+rVV10": {"on_each_member's_sign": {"agree": 1, "disagree": 0, "too_close_to_tell": 2}, "on_each_pair's_order": {"agree": 2, "disagree": 0, "too_close_to_tell": 1}, "mean_difference": 0.00667, "mean_absolute_difference_as_percent_of_the_mean_size": null, "mean_absolute_difference_in_changes_between_members_as_percent_of_their_mean_size": 10.0}, "PBEsol against r²SCAN+rVV10": {"on_each_member's_sign": {"agree": 1, "disagree": 0, "too_close_to_tell": 2}, "on_each_pair's_order": {"agree": 2, "disagree": 0, "too_close_to_tell": 1}, "mean_difference": -0.0133, "mean_absolute_difference_as_percent_of_the_mean_size": null, "mean_absolute_difference_in_changes_between_members_as_percent_of_their_mean_size": 10.0}, "LDA against r²SCAN+rVV10": {"on_each_member's_sign": {"agree": 1, "disagree": 0, "too_close_to_tell": 2}, "on_each_pair's_order": {"agree": 2, "disagree": 0, "too_close_to_tell": 1}, "mean_difference": -0.0133, "mean_absolute_difference_as_percent_of_the_mean_size": null, "mean_absolute_difference_in_changes_between_members_as_percent_of_their_mean_size": 10.0}}}]}